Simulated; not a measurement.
{"molecule": "IrCl(PF3)2", "what": "How chlorobis(trifluorophosphine)iridium ionises, takes up an electron and breaks into ions, in the gas", "formula": "ClF6IrP2", "ligands": {"PF3": "trifluorophosphine"}, "about": "Each species is calculated as one molecule in vacuum, in its lowest form found. Molecules are chosen to fill series, and some have never been made.", "series": ["The ions of IrCl(PF3)ₙ, in the gas", "Ions by the loss of Cl from IrCl(PF3)ₙ, in the gas"], "method": {"program": "PySCF 2.15.1, with density fitting. Our own code converges most of its orbitals, by direct minimisation, moves the atoms, and does some of its sums in a faster order.", "structures": "Relaxed in ωB97X-D3(BJ) and def2-TZVP (def2-SVP on C and H past 12 atoms), with core potentials beyond Kr, and with diffuse s and p functions for an anion. Differences of its forces gave the harmonic vibrations. Hirshfeld's charges and spins rest on spherical, spin-restricted Hartree–Fock atoms in their ground configurations, with fractional fillings.", "search": "A neutral's shapes, conformers and spins were searched with the learned potential OrbMol-v2, and then with DFT. Each ion was relaxed in its likely spins, first in def2-SVP, from the neutral's structure, from forms that the potential proposed and, with up to 8 atoms, from stretched and bent ones. It's the lowest form that any start reached, even if its bonds changed. Other isomers weren't searched for, and may lie lower.", "energies": "Differences of single points on those structures, with all electrons and scalar relativity (X2C), in x2c-TZVPPall with diffuse s, p and d functions (on H, x2c-TZVPall with a diffuse s). Each electronic state is the lowest found in ωB97X-D3(BJ), and the other methods start from it. Open shells are unrestricted, and so is a singlet where that was found to lower it. The main method is ωB97M-V, whose VV10 term is added after convergence, and B2GP-PLYP is a double hybrid. Each species has the spin that is lowest in ωB97M-V, unless all three other functionals put another lower. PBE0, and r²SCAN more so, tend to spread a hole or an extra electron too widely, which makes such ions too stable. An anion counts only if it holds its electron, in ωB97M-V and at its own structure, since the energy of one that doesn't depends on the basis.", "shared_terms": "Every method's value includes the same spin–orbit shift, from two-component X2C with Boettger's screening, in a split-valence basis, with 30% exact and 70% non-collinear Slater exchange, whose spin part is scaled where a transition metal's spin would otherwise change. In tests that scaling itself lowered a state by up to 0.14 eV (2% of an ionisation energy), and which states had it isn't recorded. The shift can also miss much of a degenerate level's lowering, which matters most in small radicals of heavy metals. Adiabatic values and thresholds are for 0 K, with the same unscaled zero-point energies. Vertical ones have none. An affinity is positive where the anion lies below the neutral.", "neutrals_whose_search_was_refined_in_PBE0-D3(BJ)_in_dft": ["IrCl(PF3)2", "Ir(PF3)2", "IrCl(PF3)", "PF3"]}, "checks_against_measurements": ["On 24 measured vertical ionisation energies of transition metals' compounds (d⁰ and d¹⁰ halides and oxides, metallocenes and two carbonyls), ωB97M-V is off by a mean of 0.22 eV (2.3%), which passes the limit of 5% that was set beforehand, as do its trends. It had no case like this one, so this counts as unchecked.", "On 23 measured adiabatic ionisation energies of transition metals' compounds (small oxides, carbonyls, Cp compounds and three monofluorides), ωB97M-V is off by a mean of 0.22 eV (2.9%), which passes the limit of 5% that was set beforehand, as do its trends. It had no case like this one, so this counts as unchecked.", "On 36 measured adiabatic electron affinities of transition metals' compounds (mostly oxides and carbonyls, with only two halides), ωB97M-V is off by a mean of 0.20 eV (9.8%), which passes the limit of 12% that was set beforehand, as do its trends. It had no case like this one, so this counts as unchecked.", "On 14 measured vertical detachment energies (two thirds of them of metal halides' closed-shell anions), ωB97M-V is off by a mean of 0.13 eV (2.7%), but that is too few to judge. It gave no value for 1 more. Its mean signed error is -2.0%, and its largest is 0.22 eV. Its differences between related molecules are 17% off, and 5 of the 5 that are clearly not zero have the right sign. The other methods' mean errors are PBE0-D3(BJ) 11.1% on 14, r²SCAN-D4 15.0% on 14, B2GP-PLYP-D3(BJ) 5.4% on 14, CCSD(T) 1.2% on 14.", "On 16 measured thresholds of dissociative ionisation (of halomethanes, three hydrides and three carbonyls), ωB97M-V is off by a mean of 0.25 eV (2.1%), which passes the limit of 3% that was set beforehand, as do its trends. It had no case like this one, so this counts as unchecked.", "Vertical affinities and the other thresholds have no check of their own."], "check_of_the_search": "120 of these molecules, of up to 25 atoms, were drawn at random and calculated again from other starts, with twice the search. Of 63 main-group ones, 59 kept their ionisation energies and adiabatic affinity within 0.05 eV (about 0.5% of an ionisation energy), and in 1 a value changed by over 0.2 eV or only one search found the ion. Of 57 with a transition metal, 54 kept their ionisation energies and adiabatic affinity within 0.05 eV (about 0.5% of an ionisation energy), and in none a value changed by over 0.2 eV or only one search found the ion.", "check_in_a_second_code": "Psi4 1.11 repeated ωB97M-V's single points for 56 small molecules drawn at random, from its own first guess and with no search for the electronic state. Of 99 adiabatic ionisation energies and affinities, 88 agree within 0.02 eV (about 0.2% of an ionisation energy, or 1% of an affinity), and 9 differ by over 0.1 eV. In 8 of those Psi4's total energies are the higher, as they would be if it stopped in a higher state. The median difference is 0.3 meV. ", "doubts": ["Some of these results are doubtful; see the notes after them."], "ionisation": {"vertical_ionisation_energy": {"eV": {"ωB97M-V": 9.29, "PBE0-D3(BJ)": 9.26, "r²SCAN-D4": 9.19, "B2GP-PLYP-D3(BJ)": 9.56}, "agreement": "They agree on its sign, and span 0.37 eV (4% of ωB97M-V's).", "of_which_eV": {"spin–orbit": -0.14}}, "adiabatic_ionisation_energy": {"eV": {"ωB97M-V": 8.88, "PBE0-D3(BJ)": 8.89, "r²SCAN-D4": 8.85, "B2GP-PLYP-D3(BJ)": 9.19}, "agreement": "They agree on its sign, and span 0.34 eV (4% of ωB97M-V's).", "of_which_eV": {"zero-point": 0.01, "spin–orbit": -0.1}}, "the_ion's_relaxation_from_the_neutral's_structure_in_ωB97M-V_eV": -0.46, "the_orbital_that_is_emptied_in_ωB97M-V": {"percent_on": {"Ir 5d": 77, "Ir 6s": 18}, "rms_radius_Å": 1.3, "without_that_electron_it_is_a": "doublet"}}, "attachment": {"vertical_electron_affinity": {"eV": {"ωB97M-V": 1.69, "PBE0-D3(BJ)": 1.67, "r²SCAN-D4": 1.57, "B2GP-PLYP-D3(BJ)": 1.68}, "agreement": "They agree on its sign, and span 0.12 eV (7% of ωB97M-V's).", "of_which_eV": {"spin–orbit": 0.02}}, "adiabatic_electron_affinity": {"eV": {"ωB97M-V": 2.41, "PBE0-D3(BJ)": 2.33, "r²SCAN-D4": 2.31, "B2GP-PLYP-D3(BJ)": 2.35}, "agreement": "They agree on its sign, and span 0.10 eV (4% of ωB97M-V's).", "of_which_eV": {"zero-point": 0.06, "spin–orbit": 0.01}}, "anion's_vertical_detachment_energy": {"eV": {"ωB97M-V": 3.04, "PBE0-D3(BJ)": 3.02, "r²SCAN-D4": 2.93, "B2GP-PLYP-D3(BJ)": 3.07}, "agreement": "They agree on its sign, and span 0.14 eV (5% of ωB97M-V's).", "of_which_eV": {"spin–orbit": 0.01}}, "the_ion's_relaxation_from_the_neutral's_structure_in_ωB97M-V_eV": -0.66, "the_extra_electron's_orbital_in_the_relaxed_anion_in_ωB97M-V": {"percent_on": {"Ir 5d": 42, "P 3s": 18, "P 3p": 15, "Cl 3p": 9, "F 2p": 7, "beyond the free atoms' filled and partly filled shells": 8}, "rms_radius_Å": 2.0, "without_that_electron_it_is_a": "singlet"}}, "breaking": {"a_threshold_is": "The least energy that an electron has to bring, for two parts at rest in their lowest forms. An ion can appear later than that, since no barrier or rate of breaking is calculated, and attachment happens only at the molecule's resonances, which aren't calculated either. A negative threshold means that the step gives out energy. To break a bond into neutrals or an ion pair, an electron usually has to excite the molecule first, which can take several eV more than the energy given. Only the breaks that are listed were calculated, and another, such as one within a ligand or the loss of H2 or HX, may need less.", "breaks": [{"parts": [{"species": "Ir(PF3)2", "name": "bis(trifluorophosphine)iridium", "spins": {"Ir(PF3)2": "doublet", "Ir(PF3)2⁺": "singlet", "Ir(PF3)2⁻": "singlet"}, "in_ωB97M-V_eV": {"adiabatic ionisation energy": 7.51, "adiabatic electron affinity": 2.67}}, {"species": "Cl", "name": "chlorine atom", "spins": {"Cl": "doublet", "Cl⁺": "triplet", "Cl⁻": "singlet"}, "in_ωB97M-V_eV": {"adiabatic ionisation energy": 12.99, "adiabatic electron affinity": 3.59}}], "thresholds": [{"bond dissociation energy at 0 K": "IrCl(PF3)2 → Ir(PF3)2 + Cl", "eV": {"ωB97M-V": 4.43, "PBE0-D3(BJ)": 4.45, "r²SCAN-D4": 4.59, "B2GP-PLYP-D3(BJ)": 4.49}, "agreement": "They agree on its sign, and span 0.16 eV (4% of ωB97M-V's).", "of_which_eV": {"zero-point": -0.07, "spin–orbit": -0.04}}, {"dissociative ionisation": "e⁻ + IrCl(PF3)2 → Ir(PF3)2⁺ + Cl + 2 e⁻", "eV": {"ωB97M-V": 11.94, "PBE0-D3(BJ)": 11.99, "r²SCAN-D4": 12.13, "B2GP-PLYP-D3(BJ)": 12.05}, "agreement": "They agree on its sign, and span 0.19 eV (2% of ωB97M-V's).", "of_which_eV": {"zero-point": -0.02, "spin–orbit": -0.02}, "dissociation_energy_of_IrCl(PF3)2⁺_into_these_in_ωB97M-V_eV": 3.05}, {"dissociative ionisation": "e⁻ + IrCl(PF3)2 → Ir(PF3)2 + Cl⁺ + 2 e⁻", "eV": {"ωB97M-V": 17.41, "PBE0-D3(BJ)": 17.42, "r²SCAN-D4": 17.61, "B2GP-PLYP-D3(BJ)": 17.38}, "agreement": "They agree on its sign, and span 0.23 eV (1% of ωB97M-V's).", "of_which_eV": {"zero-point": -0.07, "spin–orbit": -0.02}, "dissociation_energy_of_IrCl(PF3)2⁺_into_these_in_ωB97M-V_eV": 8.53}, {"dissociative attachment": "e⁻ + IrCl(PF3)2 → Ir(PF3)2⁻ + Cl", "eV": {"ωB97M-V": 1.75, "PBE0-D3(BJ)": 1.75, "r²SCAN-D4": 1.86, "B2GP-PLYP-D3(BJ)": 1.52}, "agreement": "They agree on its sign, and span 0.34 eV (19% of ωB97M-V's).", "of_which_eV": {"zero-point": -0.11, "spin–orbit": -0.03}, "dissociation_energy_of_IrCl(PF3)2⁻_into_these_in_ωB97M-V_eV": 4.16}, {"dissociative attachment": "e⁻ + IrCl(PF3)2 → Ir(PF3)2 + Cl⁻", "eV": {"ωB97M-V": 0.84, "PBE0-D3(BJ)": 0.93, "r²SCAN-D4": 1.02, "B2GP-PLYP-D3(BJ)": 0.98}, "agreement": "They agree on its sign, and span 0.18 eV (21% of ωB97M-V's).", "of_which_eV": {"zero-point": -0.07, "spin–orbit": 0.0}, "dissociation_energy_of_IrCl(PF3)2⁻_into_these_in_ωB97M-V_eV": 3.25}, {"ion pair": "e⁻ + IrCl(PF3)2 → Ir(PF3)2⁺ + Cl⁻ + e⁻", "eV": {"ωB97M-V": 8.35, "PBE0-D3(BJ)": 8.47, "r²SCAN-D4": 8.56, "B2GP-PLYP-D3(BJ)": 8.54}, "agreement": "They agree on its sign, and span 0.21 eV (3% of ωB97M-V's).", "of_which_eV": {"zero-point": -0.02, "spin–orbit": 0.02}}]}, {"parts": [{"species": "IrCl(PF3)", "name": "chloro(trifluorophosphine)iridium", "spins": {"IrCl(PF3)": "triplet", "IrCl(PF3)⁺": "doublet", "IrCl(PF3)⁻": "doublet"}, "in_ωB97M-V_eV": {"adiabatic ionisation energy": 8.84, "adiabatic electron affinity": 3.33}}, {"species": "PF3", "name": "phosphorus trifluoride", "spins": {"PF3": "singlet", "PF3⁺": "doublet", "PF3⁻": "doublet"}, "in_ωB97M-V_eV": {"adiabatic ionisation energy": 11.4, "adiabatic electron affinity": -0.36}}], "thresholds": [{"bond dissociation energy at 0 K": "IrCl(PF3)2 → IrCl(PF3) + PF3", "eV": {"ωB97M-V": 2.33, "PBE0-D3(BJ)": 2.62, "r²SCAN-D4": 2.86, "B2GP-PLYP-D3(BJ)": 2.91}, "agreement": "They agree on its sign, and span 0.58 eV (25% of ωB97M-V's).", "of_which_eV": {"zero-point": -0.1, "spin–orbit": -0.37}}, {"dissociative ionisation": "e⁻ + IrCl(PF3)2 → IrCl(PF3)⁺ + PF3 + 2 e⁻", "eV": {"ωB97M-V": 11.17, "PBE0-D3(BJ)": 11.41, "r²SCAN-D4": 11.54, "B2GP-PLYP-D3(BJ)": 11.7}, "agreement": "They agree on its sign, and span 0.53 eV (5% of ωB97M-V's).", "of_which_eV": {"zero-point": -0.07, "spin–orbit": -0.28}, "dissociation_energy_of_IrCl(PF3)2⁺_into_these_in_ωB97M-V_eV": 2.29}, {"dissociative ionisation": "e⁻ + IrCl(PF3)2 → IrCl(PF3) + PF3⁺ + 2 e⁻", "eV": {"ωB97M-V": 13.73, "PBE0-D3(BJ)": 13.8, "r²SCAN-D4": 13.88, "B2GP-PLYP-D3(BJ)": 14.17}, "agreement": "They agree on its sign, and span 0.44 eV (3% of ωB97M-V's).", "of_which_eV": {"zero-point": -0.07, "spin–orbit": -0.37}, "dissociation_energy_of_IrCl(PF3)2⁺_into_these_in_ωB97M-V_eV": 4.85}, {"dissociative attachment": "e⁻ + IrCl(PF3)2 → IrCl(PF3)⁻ + PF3", "eV": {"ωB97M-V": -1.0, "PBE0-D3(BJ)": -0.65, "r²SCAN-D4": -0.48, "B2GP-PLYP-D3(BJ)": -0.66}, "agreement": "They agree on its sign, and span 0.52 eV (52% of ωB97M-V's).", "of_which_eV": {"zero-point": -0.11, "spin–orbit": -0.31}, "dissociation_energy_of_IrCl(PF3)2⁻_into_these_in_ωB97M-V_eV": 1.4}, {"dissociative attachment": "e⁻ + IrCl(PF3)2 → IrCl(PF3) + PF3⁻", "eV": {"ωB97M-V": 2.69, "PBE0-D3(BJ)": 2.83, "r²SCAN-D4": 3.03, "B2GP-PLYP-D3(BJ)": 3.25}, "agreement": "They agree on its sign, and span 0.56 eV (21% of ωB97M-V's).", "of_which_eV": {"zero-point": -0.18, "spin–orbit": -0.37}, "dissociation_energy_of_IrCl(PF3)2⁻_into_these_in_ωB97M-V_eV": 5.1}, {"ion pair": "e⁻ + IrCl(PF3)2 → IrCl(PF3)⁻ + PF3⁺ + e⁻", "eV": {"ωB97M-V": 10.4, "PBE0-D3(BJ)": 10.53, "r²SCAN-D4": 10.54, "B2GP-PLYP-D3(BJ)": 10.59}, "agreement": "They agree on its sign, and span 0.19 eV (2% of ωB97M-V's).", "of_which_eV": {"zero-point": -0.08, "spin–orbit": -0.31}}]}], "notes": ["In ωB97M-V the lowest dissociative ionisation here is e⁻ + IrCl(PF3)2 → IrCl(PF3)⁺ + PF3 + 2 e⁻, at 11.17 eV. It's the lowest in the other methods too.", "In ωB97M-V the lowest dissociative attachment here is e⁻ + IrCl(PF3)2 → IrCl(PF3)⁻ + PF3, at -1.00 eV. It's the lowest in the other methods too."]}, "structures": [{"species": "IrCl(PF3)2", "spin": "singlet", "in_ωB97X-D3(BJ)": {"parts": [{"part": "Ir", "count": 1, "Hirshfeld_charge_e": -0.06}, {"part": "Cl", "count": 1, "distances_Å": {"Ir–Cl": 2.231}, "Hirshfeld_charge_e": -0.2}, {"part": "PF3", "count": 2, "distances_Å": {"Ir–P": 2.1}, "Hirshfeld_charge_e": 0.13}], "angles_degrees": {"Cl–Ir–P": [137], "P–Ir–P": [86]}, "zero_point_energy_eV": 0.654, "atoms_Å": "Ir 0.000 0.000 0.000; Cl 1.607 0.276 1.523; F -0.466 -0.075 -3.154; P -0.508 0.802 -1.873; F 0.429 1.952 -2.329; F -1.880 1.488 -2.119; F -3.129 -0.560 -0.263; P -1.712 -1.194 -0.225; F -1.870 -2.163 -1.429; F -1.923 -2.201 0.936"}}, {"species": "IrCl(PF3)2⁺", "spin": "doublet", "⟨S²⟩_in_ωB97M-V": 0.75, "spins_relaxed": ["doublet", "quartet"], "starts_relaxed": {"by the learned potential": 22, "by DFT": 4}, "in_ωB97X-D3(BJ)": {"parts": [{"part": "Ir", "count": 1, "Hirshfeld_charge_e": 0.26, "Hirshfeld_spin": 0.78}, {"part": "Cl", "count": 1, "distances_Å": {"Ir–Cl": 2.195}, "Hirshfeld_charge_e": -0.03, "Hirshfeld_spin": 0.17}, {"part": "PF3", "count": 1, "distances_Å": {"Ir–P": 2.137}, "Hirshfeld_charge_e": 0.42, "Hirshfeld_spin": 0.01}, {"part": "PF3", "count": 1, "distances_Å": {"Ir–P": 2.227}, "Hirshfeld_charge_e": 0.36, "Hirshfeld_spin": 0.03}], "angles_degrees": {"Cl–Ir–P": [105, 152], "P–Ir–P": [90]}, "zero_point_energy_eV": 0.662, "atoms_Å": "Ir 0.000 0.000 0.000; Cl -0.046 -1.459 -1.639; F -1.314 2.443 -1.401; P -1.625 1.325 -0.414; F -2.836 0.642 -1.029; F -2.225 2.079 0.773; F 0.874 3.027 0.650; P 0.989 1.599 1.194; F 0.574 1.777 2.656; F 2.502 1.406 1.294"}}, {"species": "IrCl(PF3)2⁻", "spin": "doublet", "⟨S²⟩_in_ωB97M-V": 0.75, "starts_relaxed": {"by the learned potential": 18, "by DFT": 3}, "in_ωB97X-D3(BJ)": {"parts": [{"part": "Ir", "count": 1, "Hirshfeld_charge_e": -0.23, "Hirshfeld_spin": 0.58}, {"part": "Cl", "count": 1, "distances_Å": {"Ir–Cl": 2.334}, "Hirshfeld_charge_e": -0.39, "Hirshfeld_spin": 0.1}, {"part": "PF3", "count": 2, "distances_Å": {"Ir–P": 2.103}, "Hirshfeld_charge_e": -0.19, "Hirshfeld_spin": 0.16}], "angles_degrees": {"Cl–Ir–P": [132, 135], "P–Ir–P": [93]}, "zero_point_energy_eV": 0.59, "atoms_Å": "Ir 0.000 0.000 0.000; Cl 1.659 0.033 1.642; F 0.074 0.171 -3.228; P -0.261 0.928 -1.869; F 0.444 2.298 -2.291; F -1.709 1.390 -2.336; F -3.216 -0.233 0.003; P -1.839 -1.018 -0.107; F -2.239 -1.796 -1.436; F -2.276 -2.204 0.870"}}], "notes_on_the_results": {"doubts": ["ωB97M-V lies 0.34 eV outside the other functionals' range for e⁻ + IrCl(PF3)2 → IrCl(PF3)⁻ + PF3, so the main value is unsure. In smaller compounds of transition metals where it did so, CCSD(T) usually lay towards the others.", "The spin–orbit shift, which is only rough for a transition metal's ions, is 0.37 eV for e⁻ + IrCl(PF3)2 → IrCl(PF3) + PF3⁺ + 2 e⁻ (and over 0.3 eV for 4 more thresholds)."]}, "run_times": ["ωB97X-D3(BJ) relaxations of a neutral species, with its vibrations, and its single points in four functionals and with spin–orbit coupling, and its ions at that structure, its Hartree–Fock orbitals and its dipole in small fields, in PySCF (10 atoms): 1,262 s on 16 vCPUs (AMD EPYC).", "search over the ions' shapes, conformers and spins, with the learned potential OrbMol-v2, 4 runs (4 to 10 atoms): 19 to 40 s each on 4 vCPUs (AMD EPYC).", "ωB97X-D3(BJ) relaxations of a cation, with its vibrations, and its single points in four functionals and with spin–orbit coupling, in PySCF (10 atoms): 1,898 s on 16 vCPUs (AMD EPYC).", "ωB97X-D3(BJ) relaxations of an anion, with its vibrations, and its single points in four functionals and with spin–orbit coupling, in PySCF (10 atoms): 1,945 s on 16 vCPUs (AMD EPYC).", "ωB97X-D3(BJ) relaxations of a neutral species, with its vibrations, and its single points in four functionals and with spin–orbit coupling, and its ions at that structure, its Hartree–Fock orbitals and its dipole in small fields, in PySCF, 2 runs (6 to 9 atoms): 1,409 to 1,825 s each on 8 vCPUs (AMD EPYC).", "ωB97X-D3(BJ) relaxations of a cation, with its vibrations, and its single points in four functionals and with spin–orbit coupling, in PySCF, 2 runs (6 to 9 atoms): 1,002 to 1,121 s each on 8 vCPUs (AMD EPYC, Intel Xeon).", "ωB97X-D3(BJ) relaxations of an anion, with its vibrations, and its single points in four functionals and with spin–orbit coupling, in PySCF, 2 runs (6 to 9 atoms): 1,073 to 1,676 s each on 8 vCPUs (AMD EPYC).", "ωB97X-D3(BJ) relaxations of a neutral species, with its vibrations, and its single points in four functionals and with spin–orbit coupling, and its ions at that structure, its Hartree–Fock orbitals and its dipole in small fields, in PySCF, 2 runs (1 to 4 atoms): 20 to 63 s each on 4 vCPUs (AMD EPYC).", "ωB97X-D3(BJ) relaxations of a cation, with its vibrations, and its single points in four functionals and with spin–orbit coupling, in PySCF, 2 runs (1 to 4 atoms): 14 to 135 s each on 4 vCPUs (AMD EPYC).", "ωB97X-D3(BJ) relaxations of an anion, with its vibrations, and its single points in four functionals and with spin–orbit coupling, in PySCF, 2 runs (1 to 4 atoms): 13 to 226 s each on 4 vCPUs (AMD EPYC)."]}